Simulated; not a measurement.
{"formula": "Li3OBr", "space_group": "Pm-3m", "property": "effective masses", "method": {"name": "r²SCAN without spin–orbit coupling or phonons, as the bare bands' conductivity masses, averaged over each edge's carriers at 300 K", "program": "The DFT code and BoltzTraP2 26.3.1", "known_error": "In our tests against HSE06 with spin–orbit coupling, r²SCAN's mean masses were 8% off for the electrons of 12 semiconductors and 13% off for the holes of nine, which were mostly too light."}, "notes": ["The distance to the next band is the least at one k-point, among the states within 0.1 eV of the edge.", "The remaining notes are on the crystal's structure and ground state.", "The gap in r²SCAN is typically 20 to 30% too narrow, by our tests."], "structure": {"cell": {"a": 3.953}, "sites": [["Li", "3c", 0, 0.5, 0.5], ["O", "1b", 0.5, 0.5, 0.5], ["Br", "1a", 0, 0, 0]], "relaxed_in": "r²SCAN", "starting_structure": "a calculated one from the Materials Project"}, "values": {"electron_mass_mₑ": 0.42, "electron_density_of_states_mass_mₑ": 1.0, "effective_density_of_conduction_states_at_300_K_per_cm3": 2.7e+19, "conduction_bottom_at": "M", "distance_to_the_next_conduction_band_eV": 1.44, "hole_mass_mₑ": 1.4, "hole_density_of_states_mass_mₑ": 5.1, "effective_density_of_valence_states_at_300_K_per_cm3": 2.9e+20, "valence_top_at": "M", "distance_to_the_next_valence_band_eV": 0.0}, "ground_state": {"method": "r²SCAN", "program": "dft", "energy_above_hull_meV_per_atom": 40, "magnetic_order": "none"}, "notes_on_the_results": {"notes": ["Two bands meet at the valence top."]}, "run_times": {"this_property": ["r²SCAN single point with band energies, 6 runs (5 atoms, 128 k-points): from 5 s (bands at 44 k-points) to 8 s (bands at 178 k-points) on 4 vCPUs (AMD EPYC), summing to 38 s.", "BoltzTraP2, band interpolation and Boltzmann transport (5 atoms, 4 bands, 512 irreducible k-points): 34 s on 4 vCPUs (Intel Xeon).", "Together these used 4.8 vCPU-minutes."]}}